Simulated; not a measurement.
{"step": "CH3CHC(O)CHCHCHCH* + O* → CH2CHC(O)CHCHCHCH* + OH*", "face": "Ni(111)", "about": "Part of a network of reactions for the thermal atomic layer deposition of Ni on itself. The slab was cut from the crystal at rev-vdW-DF2's lattice (a = 3.497 Å), and is 6.1 Å thick, with its lowest 50% of atoms held. It's a magnet in rev-vdW-DF2, with up to 0.7 μB on an atom, and the learned potentials that proposed its structures take no spin. In rev-vdW-DF2's tests of this slab with Cl, CO and an adatom, a finer k-mesh than the energies' moved an energy of adsorption by up to 0.01 eV (0.8%), a wider cell (where the site was the same) by 0.007 eV (0.4%), and more held layers by 0.01 eV (0.6%), where the percentages are of those energies' mean size. r²SCAN+rVV10 makes the clean slab a stronger magnet than rev-vdW-DF2 does (0.81 μB an atom against 0.65), and can stand apart on it: counted from CH₄ and H₂, it puts a C atom 0.48 eV higher, against at most 0.13 on the pure metals without spin.", "method": "Plane-wave PAW DFT in our DFT code. rev-vdW-DF2 made the structures and vibrations, from starts that learned potentials proposed, and r²SCAN+rVV10, optB88-vdW and RPBE are single points on those structures. optB88-vdW is close kin to rev-vdW-DF2, so their agreement shows little, and RPBE has no dispersion, so it binds large fragments too weakly. A star marks what is adsorbed. Each fragment is alone in its cell on a clean face, where a film that grows is crowded and rough. Energies are electronic, with no zero-point energy unless they say so. The slab is Ni64, with its lowest 32 atoms held, in a cell of 0.85 nm² by 22.5 Å, with a dipole correction. Its k-mesh is 2×2 shifted for structures and 3×3 shifted for energies, which are extrapolated from a Gaussian smearing of 0.2 eV. Each energy had a search for lower electronic states. rev-vdW-DF2's also tested for a magnet, and the other methods have spin only where it found one. Wavenumbers are with the slab held still, so by the reduced mass the stretch of a bond to one of its atoms is too low, by up to about half where that atom is much the lighter. Reactants and products are each at their lowest found, and apart, from runs that aren't among those timed here. Atoms count as bonded within 1.22 times the sum of their covalent radii plus 0.1 Å, and hollows of different stacking aren't told apart.", "search": "The learned potential PET-MAD began 18 scans and 40 guesses with the bonds half made, and refined the lowest, which it also tried at 24 other places. Another learned potential climbed from 32 copies of the lowest tops. DFT tried 4 of the lowest paths, and a lower one may exist. Moves between sites and conformers are taken to be faster than the step. One calculator jumped between all these structures, which is the likely cause of any warning on its trajectory's energy.", "known_errors": ["Against 15 barriers of small molecules on Ru, Rh, Ir and NiAl, derived from measurements (three are those of functionals that match molecular beams, one of them RPBE), the mean absolute error was 0.41 eV (46% of the mean size) in rev-vdW-DF2, 0.50 (55%) in r²SCAN+rVV10, 0.35 (39%) in optB88-vdW and 0.16 (18%) in RPBE. On average rev-vdW-DF2 put the 7 from the gas 0.56 eV (77%) too low, the 5 splittings on the surface 0.29 eV (31%) too low and the 3 recombinations 0.28 eV (22%) too high. In rev-vdW-DF2, 29 differences between them of over 0.2 eV (0.87 on average) were 58% off, and 86% had the right sign. So rev-vdW-DF2 missed our pass mark (0.2 eV and 25%, with differences under 50% off and 85% right in sign). RPBE met it. Trends between faces are barely tested. No measured case had a halogen, a precursor or a large ligand, or was on Mo or a silicide.", "A random 162 steps were searched again on PET-MAD alone, about three times as hard and from another seed. In rev-vdW-DF2 its top was over 0.1 eV lower (about 14% of a typical barrier) in 24, and that much higher in 11. Only 10 of the lower ones were converged saddles that lead to the products, and those were at most 0.5 eV lower.", "As a test of the program alone, VASP made r²SCAN+rVV10 single points on the same structures for 1099 steps of smaller fragments without spin. Its barriers differed from our DFT code's by a mean 0.004 eV (0.6% of their mean size), and by at most 0.03."], "outcome": "The top is a saddle that was converged on DFT's forces, with a negative curvature along its mode. DFT relaxations from its two sides gave the structures before and after it. Those could stop at 0.05 eV/Å, so either may be a shelf and no true minimum.", "top_above_the_reactants_eV": {"rev-vdW-DF2": 1.16, "r²SCAN+rVV10": 1.16, "optB88-vdW": 1.17, "RPBE": 1.17, "range": "0.01 eV, 1% of their mean size (0.01 eV without RPBE)"}, "reaction_energy_eV": {"rev-vdW-DF2": -0.04, "r²SCAN+rVV10": -0.22, "optB88-vdW": 0.01, "RPBE": 0.19, "range": "0.41 eV, 357% of their mean size (0.23 eV without RPBE)", "signs": "differ, but only by RPBE's"}, "rates": {"about": "By transition-state theory, at kT/h over the highest in free energy of the top and the two sides, with no tunnelling, diffusion or count of equivalent paths. Where two fragments meet, a constant is per site, and is to be multiplied by both coverages. The adsorbate's atoms vibrate harmonically on a rigid slab, with imaginary modes and those under 50 cm⁻¹ raised to that, which understates the entropy of what is loosely bound.", "°C": [200, 300, 400], "forward": {"rev-vdW-DF2_zero_point_change_to_the_top_eV": -0.16, "rev-vdW-DF2_prefactor_over_the_top_at_300_°C_per_s": "4.3e+12", "log10_rate_constant_per_s": {"rev-vdW-DF2": [1.9, 3.8, 5.2], "r²SCAN+rVV10": [1.9, 3.8, 5.2], "optB88-vdW": [1.8, 3.7, 5.1], "RPBE": [1.8, 3.7, 5.1], "range": [0.1, 0.1, 0.1], "range_without_RPBE": [0.1, 0.1, 0.1]}}, "backward": {"rev-vdW-DF2_zero_point_change_to_the_top_eV": -0.12, "rev-vdW-DF2_prefactor_over_the_top_at_300_°C_per_s": "5.6e+12", "log10_rate_constant_per_s": {"rev-vdW-DF2": [1.2, 3.3, 4.7], "r²SCAN+rVV10": [-0.7, 1.7, 3.3], "optB88-vdW": [1.6, 3.6, 5.0], "RPBE": [3.6, 5.2, 6.3], "range": [4.3, 3.5, 3.0], "range_without_RPBE": [2.3, 1.9, 1.7]}}}, "in_rev-vdW-DF2": {"apart": {"CH3CHC(O)CHCHCHCH*": "C to 3 Ni; C to 1 Ni (×5); O to 1 Ni", "O*": "O to 3 Ni", "CH2CHC(O)CHCHCHCH*": "C to 3 Ni; C to 1 Ni (×6); O to 1 Ni", "OH*": "O to 3 Ni"}, "along_the_path": {"before": {"eV_against_the_top_on_the_structures_mesh": -0.98, "parting_C13–H15_Å": 1.1, "forming_H15–O17_Å": 2.22, "bonded": "C to 3 Ni; C to 1 Ni (×5); O to 1 Ni; O to 3 Ni"}, "top": {"eV_against_the_top_on_the_structures_mesh": 0.0, "parting_C13–H15_Å": 1.44, "forming_H15–O17_Å": 1.16, "bonded": "C to 3 Ni; C to 1 Ni (×4); O to 1 Ni; O to 3 Ni"}, "after": {"eV_against_the_top_on_the_structures_mesh": -0.19, "parting_C13–H15_Å": 2.12, "forming_H15–O17_Å": 0.98, "bonded": "C to 3 Ni; C to 1 Ni (×4); O to 1 Ni; O to 3 Ni"}}, "at_the_top": {"bonds_to_the_slab_Å": {"C1–Ni(s)": [1.9, 2.05, 2.06], "C3–Ni(s)": [2.03], "C5–Ni(s)": [2.14], "C7–Ni(s)": [2.0], "C9–Ni(s)": [2.18], "O10–Ni(s)": [1.91], "O17–Ni(s)": [1.9, 1.92, 1.92]}, "own_bonds_Å": {"C1–C3": 1.43, "C3–C5": 1.45, "C5–C7": 1.44, "C7–C9": 1.47, "C9–O10": 1.33, "C9–C11": 1.44, "C11–C13": 1.41, "H15–O17": 1.16}, "bader_charge_e": -1.6, "bader_charges_e": {"C1": -0.37, "C3": -0.08, "C5": -0.11, "C7": -0.11, "C9": 0.58, "O10": -1.05, "C11": -0.05, "C13": -0.15, "O17": -1.0}, "work_function_eV": {"clean": 5.33, "with_it": 4.37}, "d_band_centre_of_the_bonded_atoms_when_clean_eV": -1.46, "moment_of_the_cell_μB": {"clean": 41.45, "with_it": 39.73}, "largest_move_of_a_slab_atom_Å": 0.15, "wavenumbers_cm-1": "1142i 84 107 134 202 237 265 282 294 316 321 372 386 405 435 451 507 524 565 584 614 627 669 813 818 832 869 890 928 945 993 1066 1130 1145 1166 1179 1192 1234 1270 1290 1352 1397 1410 1485 2705 2969 2995 3009 3039 3049 3097", "structure_Å": "C1 0.00 0.00 1.45; H2 0.10 1.00 1.96; C3 -0.98 -0.85 2.04; H4 -1.72 -0.42 2.73; C5 -0.97 -2.30 1.94; H6 -1.88 -2.83 2.25; C7 0.25 -3.06 2.00; H8 1.16 -2.54 2.33; C9 0.23 -4.52 2.09; O10 -0.92 -5.16 1.93; C11 1.37 -5.23 2.60; H12 1.30 -6.32 2.54; C13 2.45 -4.63 3.29; H14 3.16 -5.30 3.77; H15 3.22 -4.01 2.25; H16 2.27 -3.69 3.81; O17 3.63 -3.55 1.26; Ni(s) -1.39 -0.60 0.07; Ni(s) 1.18 -0.61 0.08; Ni(s) -0.09 1.50 0.04; Ni(s) -0.10 -2.76 0.05; Ni(s) 1.13 -4.94 0.15; Ni(s) -1.35 -4.98 0.08; Ni(s) 3.64 -4.97 -0.01; Ni(s) 2.39 -2.76 0.04; Ni(s) 4.91 -2.76 0.08"}}, "run_times": ["a search for a fragment's poses with the learned potential PET-MAD (80 atoms): 814 s on 16 vCPUs (AMD EPYC).", "a search for a step's saddles with the learned potential PET-MAD (81 atoms): 1,677 s on 16 vCPUs (Intel Xeon).", "rev-vdW-DF2 search for a saddle and its ends in our DFT code, with the learned potential PET-MAD choosing the steps, 2 runs (81 atoms): 972 to 1,879 s each on 16 vCPUs (AMD EPYC, Intel Xeon).", "rev-vdW-DF2 relaxation of a slab in our DFT code (64 atoms): 78 s on 16 vCPUs (AMD EPYC).", "rev-vdW-DF2 single point on a slab in our DFT code, with a search for lower electronic states, 3 runs (64 to 81 atoms): 145 to 175 s each on 16 vCPUs (AMD EPYC, Intel Xeon).", "r²SCAN+rVV10 single point on a slab in our DFT code, with a search for lower electronic states, 2 runs (64 to 81 atoms): 550 to 617 s each on 16 vCPUs (Intel Xeon).", "optB88-vdW single point on a slab in our DFT code, with a search for lower electronic states, 2 runs (64 to 81 atoms): 158 to 296 s each on 16 vCPUs (AMD EPYC, Intel Xeon).", "RPBE single point on a slab in our DFT code, with a search for lower electronic states, 2 runs (64 to 81 atoms): 190 to 316 s each on 16 vCPUs (AMD EPYC, Intel Xeon).", "searches for saddles and their ends with a learned potential, and not DFT (81 atoms): 17 s on one shared H100.", "rev-vdW-DF2 force constants of an adsorbate by finite differences in our DFT code, 3 runs (81 atoms): 928 to 3,073 s each on 16 vCPUs (AMD EPYC, Intel Xeon)."]}